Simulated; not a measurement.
{"formula": "Na4MnCr3Se8", "space_group": "R-3m", "property": "relaxed structure and formation energy", "method": {"name": "r²SCAN", "program": "dft", "known_error": "On magnetic metals in our tests, it missed measured formation enthalpies by 0.08 eV per atom and volumes by 2% on average. Its competing phases and elements may have used any of our builds. Put on one zero, their energies agreed within 0.13 meV per atom in nine of ten, but about one magnetic run in fifty ended in another state."}, "notes": ["A learned potential took the relaxation's first steps, and DFT finished it. No distortion of lower symmetry was looked for, except any that an order of spins or orbitals brings, so the crystal may be unstable against one.", "The hull is built from a list of measured and predicted phases of these elements, in the same method. Most of those were relaxed by a learned potential and then loosely by DFT, which in a few left the potential's cell as it was.", "In our tests the cohesive energies of 22 transition metals missed by 0.4 eV per atom on average, and a compound carries its elements' errors in proportion.", "The states at the Fermi level are averaged over about 0.1 eV.", "A label such as Na1 counts that element's sites, in the structure's order.", "Our list of phases has no other structure of this formula, so none was compared.", "Without a U, r²SCAN can turn an insulating sulfide or selenide with moments into a metal, as r²SCAN did GaV₄S₈ in our tests, though most such metals had no gap in HSE06 either.", "r²SCAN can give a metal moments that are too large, or that the real one lacks, and can choose the wrong order."], "caution": "Some of these results are doubtful; see the notes after them.", "structure": {"cell": {"a": 7.538, "c": 20.379}, "sites": [["Na", "3a", 0, 0, 0], ["Na", "9e", 0.5, 0, 0], ["Mn", "3b", 0, 0, 0.5], ["Cr", "9d", 0.5, 0, 0.5], ["Se", "6c", 0, 0, 0.2341], ["Se", "18h", 0.164, 0.836, 0.0987]], "relaxed_in": "r²SCAN", "before_relaxation": {"source": "a calculated one from the Alexandria database", "space_group": "R-3m", "cell": {"a": 7.573, "c": 20.556}, "sites": [["Na", "3a", 0, 0, 0], ["Na", "9e", 0.5, 0, 0], ["Mn", "3b", 0, 0, 0.5], ["Cr", "9d", 0.5, 0, 0.5], ["Se", "6c", 0, 0, 0.2329], ["Se", "18h", 0.1643, 0.8357, 0.0998]]}}, "values": {"formation_energy_eV_per_atom": -1.079, "energy_above_hull_meV_per_atom": 1, "cohesive_energy_eV_per_atom": 3.47, "band_gap_eV": 0.0, "states_at_fermi_level_per_eV_per_atom": 0.14, "unenhanced_sommerfeld_coefficient_mJ_per_K2_per_mol_of_atoms": 0.33, "density_g_per_cm3": 4.64, "volume_Å3_per_atom": 20.89, "magnetic_order": "ferromagnetic", "kind_of_order_is_decided_in_this_method": false, "net_moment_μB_per_formula_unit": 13.0, "dimensions_of_bonding": 3, "is_polar": false, "nearest_neighbours_Å": {"Cr–Se": 2.56, "Mn–Se": 2.61, "Na–Se": 2.94}, "neighbours": {"Na1": "6 Se at 2.94 Å [NaSe₆ octahedron, angles 78 to 102°]", "Na2": "6 Se (2 at 2.97 and 4 at 2.98 Å) [NaSe₆ octahedron, angles 79 to 101°]", "Mn": "6 Se at 2.61 Å [MnSe₆ octahedron, angles 86 to 94°]", "Cr": "6 Se (4 at 2.56 and 2 at 2.57 Å) [CrSe₆ octahedron, angles 86 to 94°]", "Se1": "3 Cr at 2.57 Å and 3 Na at 2.97 Å", "Se2": "2 Cr at 2.56 Å, 1 Mn at 2.61 Å and 3 Na (1 at 2.94 and 2 at 2.98 Å)"}, "shortest_distances_of_other_pairs_Å": {"Na–Na": 3.77, "Mn–Cr": 3.77, "Cr–Cr": 3.77}, "lowest_mixture_of_other_formulas": [{"formula": "NaCrSe2", "space_group": "R-3m", "share_of_atoms": 0.667, "formation_energy_eV_per_atom": -1.105, "structure_is_from": "the Materials Project"}, {"formula": "Na4Mn3CrSe8", "space_group": "R-3m", "share_of_atoms": 0.333, "formation_energy_eV_per_atom": -1.03, "structure_is_from": "Alexandria"}], "energy_above_that_mixture_meV_per_atom": 1}, "notes_on_the_results": {"notes": ["Through its 6 Se, Na1 shares edges with 6 Na and 6 Cr, and corners with 6 Mn. Through its 6 Se, Na2 shares edges with 6 Na, 2 Mn and 4 Cr, and corners with 6 Cr. Through its 6 Se, Mn shares edges with 6 Na and 6 Cr, and corners with 6 Na. Through its 6 Se, Cr shares edges with 6 Na, 2 Mn and 4 Cr, and corners with 6 Na.", "The formation energy is relative to bcc Na, antiferromagnetic δ-Mn (lower in r²SCAN than its usual form), antiferromagnetic bcc Cr and trigonal Se.", "The magnetic order is undecided, since the lowest states are too close to rank with confidence.", "The Mn ions lie on a symmetry axis and, by a rough count from the net moment, may have their d level partly filled, and no run started from a Jahn–Teller distortion that alternates from ion to ion. So r²SCAN could have missed a gap that needs such a distortion, or an order of the orbitals or charges."]}, "run_times": {"relaxation_and_ground_state": ["The learned potential PET-OMat, first guess at the structure, which DFT may not use (16 atoms): 8 s on 4 vCPUs (Intel Xeon).", "r²SCAN single point (16 atoms, 3×3×3 k-mesh, spin-polarised): 22 s on 4 vCPUs (Intel Xeon).", "r²SCAN single point, 15 runs (spin-polarised): from 7 s (16 atoms, 162 k-points, light settings) to 4.9 min (64 atoms, 64 k-points, light settings) on 16 vCPUs, summing to 17 min.", "r²SCAN relaxation (16 atoms, 5×5×5 k-mesh, spin-polarised, 6 steps): 43 s on 16 vCPUs (Intel Xeon).", "r²SCAN single point with band energies, 2 runs (16 atoms, 784 k-points, spin-polarised): 30 s (bands at 90 k-points) and 68 s (bands at 3 k-points) on 16 vCPUs.", "Together these used 5.1 vCPU-hours."]}}